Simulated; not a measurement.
{"formula": "AlSiAsSe", "space_group": "P3m1", "property": "orbital make-up of the electronic states", "method": {"name": "r²SCAN+rVV10, with Löwdin's projections of the states", "program": "our DFT code", "known_error": "In our tests on 61 crystals, our DFT code and VASP agreed within 0.05 eV on a centre and 1 point on a share nine times in ten, but another choice of orbitals often changes a share by 10 to 60% of itself, and typically moves a centre by 0.1 eV, or by 0.3 for an early metal's d and 0.7 for a metal's p."}, "notes": ["Our DFT code projects the states on free atoms' orbitals, made orthogonal by Löwdin's method, and our own script averages over energy, so counts and shares are approximate.", "A shell's centre is the mean energy of the middle 80% of its filled states, over all its element's atoms, and its marks are the means around their 10% and 90% points. Its count includes its share of the bonds, so a formally empty shell has one too.", "Energies are from the valence-band top, and states are counted down to −17 eV. A shell may have gaps between its marks, so its centre is a mean and needn't be a level. Weight in a distant band can pull a mark far out, and the centre too.", "The shares of the highest filled and the lowest empty state are means over any states that are degenerate with them. Those within 0.3 eV can differ, since a flatter band nearby can outweigh that state.", "The rest of the states lies in shells that aren't named, such as most elements' outer s, or in no orbital, as between the atoms.", "These states are calculated without spin–orbit coupling, which would split Se 4p.", "The remaining notes are on the crystal's structure and ground state.", "The gap in r²SCAN+rVV10 is typically 20 to 30% too narrow, by our tests."], "values": {"filled_shells": {"Al 3p": {"electrons_per_atom": 1.7, "centre_eV": null, "lower_mark_eV": null, "upper_mark_eV": -2.3}, "Si 3p": {"electrons_per_atom": 2.6, "centre_eV": null, "lower_mark_eV": null, "upper_mark_eV": -1.5}, "As 4s": {"electrons_per_atom": 1.6, "centre_eV": -10.65, "lower_mark_eV": -13.0, "upper_mark_eV": -4.0}, "As 4p": {"electrons_per_atom": 3.5, "centre_eV": -3.14, "lower_mark_eV": -7.3, "upper_mark_eV": -1.2}, "Se 4p": {"electrons_per_atom": 4.5, "centre_eV": -4.09, "lower_mark_eV": -6.7, "upper_mark_eV": -2.4}}, "shares_within_0.3_eV_of_the_valence_band_top_percent": {"As 4p": 41, "Se 4p": 25, "Si 3p": 13, "Al 3p": 8, "As 4s": 3, "the rest": 10}, "shares_within_0.3_eV_of_the_conduction_band_bottom_percent": {"Al 3p": 28, "As 4p": 21, "Si 3p": 15, "Se 4p": 10, "As 4s": 3, "the rest": 23}, "shares_of_the_highest_filled_state_percent": {"As 4p": 42, "Se 4p": 27, "Si 3p": 12, "Al 3p": 7, "As 4s": 2, "the rest": 9}, "shares_of_the_lowest_empty_state_percent": {"Al 3p": 33, "As 4p": 19, "Se 4p": 11, "Si 3p": 8, "As 4s": 1, "the rest": 29}}, "structure": {"cell": {"a": 3.718, "c": 8.024}, "sites": [["Al", "1a", 0, 0, 0], ["Si", "1a", 0, 0, 0.3026], ["As", "1b", "1/3", "2/3", 0.4363], ["Se", "1c", "2/3", "1/3", 0.8591]], "relaxed_in": "r²SCAN+rVV10", "starting_structure": "a calculated one from the Alexandria database"}, "ground_state": {"method": "r²SCAN+rVV10", "program": "our DFT code", "energy_above_hull_meV_per_atom": 90, "magnetic_order": "none"}, "notes_on_the_results": {"notes": ["Part of Al 3p lies far down, among the s bands, which pull its lower mark down to −14.4 eV, and can pull its centre too, which comes out at −6.12 eV, so neither is given as a value.", "Part of Si 3p lies far down, among the s bands, which pull its lower mark down to −10.5 eV, and can pull its centre too, which comes out at −4.06 eV, so neither is given as a value."]}, "run_times": {"this_property": ["Our DFT code, r²SCAN+rVV10 single point with density of states (4 atoms, 192 k-points, 2,023-point k-mesh for the density of states): 22 s on 4 vCPUs (AMD EPYC)."]}}